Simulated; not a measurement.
{"formula": "CaGa2P2", "space_group": "P6_3/mmc", "property": "point defect", "of": {"defect": "Ga vacancy"}, "method": {"name": "HSE06 supercell at one k-point, with the atoms held where r²SCAN left them after a search in PBEsol, and corrected for its size", "program": "VASP 6.6.1, with our DFT code for the band gap and the permittivities, and pydefect 0.10.1 for the correction", "known_error": "This sort of defect wasn't checked systematically, but donors' levels deeper than 0.1 eV were 0.3 eV from measured ones on average, and anion vacancies' 0.5 eV."}, "notes": ["Charges from +3 to −3 were calculated, in a supercell of 70 atoms whose images lie 10.2 Å apart. There, at one mean-value k-point, away from Γ, VASP relaxed 21 defect structures with PBEsol, and then, with r²SCAN, the best at each charge that the defect held. A relaxation stops, often at its first step in the second functional, once it is predicted to gain under 4 meV more in the first or 8 meV in the second, and that gain is counted. One that runs out of steps may have up to 50 meV left. The size correction (after Kumagai and Oba) uses a static permittivity of 15.1 to 18.1 by axis."], "caution": "Some of these results are doubtful; see the notes after them.", "structure": {"cell": {"a": 3.84, "c": 16.398}, "sites": [["Ca", "2a", 0, 0, 0], ["Ga", "4f", "1/3", "2/3", 0.1754], ["P", "4f", "1/3", "2/3", 0.6155]], "relaxed_in": "r²SCAN", "starting_structure": "a calculated one from the Materials Project"}, "values": {"host_band_gap_eV": 0.76}, "ground_state": {"method": "r²SCAN", "program": "our DFT code", "energy_above_hull_meV_per_atom": 0, "magnetic_order": "none"}, "notes_on_the_results": {"notes": ["VASP then ran HSE06 on three of the defect's structures and on the perfect cell, with the atoms held. Those are the states that were stable in r²SCAN or might become so, and the hybrid hasn't tested any other charge. The valence-band top is the perfect cell's highest level, moved by r²SCAN's step from its k-point to the true top, and the gap of 0.8 eV is HSE06's by our DFT code.", "As the Fermi level rises through the gap, the defect's charge seems to go from 0 to −1, then −3. (0/−1) is shallow: no deeper state of its hole was found, and a hydrogen-like model with a calculated band mass of 0.2 free-electron masses binds it by roughly 0.01 eV. (−1/−3) isn't settled: at a charge of −2, its hole might trap itself in so polar a crystal, and no distortion that would trap it was calculated. Whatever that state's energy, the charges −1 and −3 cross 0.12 eV above the valence-band top and 0.64 eV below the conduction-band bottom. The charge of −1 may not be stable at all, since the state at a charge of −2 may lie lower. No positive state was found to be stable in the gap.", "Counting from the valence-band top, the study from r²SCAN's energies, in the same gap, has (0/−1) shallow, about 0.01 eV from the valence-band top by a hydrogen-like model; (−1/−2) not settled; (−2/−3) not settled. Not all of that study's levels are settled.", "At a charge of −1, its 3 nearest P (at first 2.43 Å away) move by under 0.05 Å on average, and its nearest Ga (at first 2.45 Å away) moves about 0.25 Å outwards. At a charge of −3, its 3 nearest P (at first 2.43 Å away) move about 0.05 Å outwards, and its nearest Ga (at first 2.45 Å away) moves about 0.7 Å inwards.", "In HSE06 some of the charge is in a band at a charge of 0, so that state is left out.", "These further numbers aren't settled. A state at a charge of 0 isn't counted, since some of the charge is in a band. If it is counted, then by HSE06's own states, at 0, −1 and −3, (0/−1) lies 0.64 eV inside the valence band. The energy of so spread a hole depends on the cell. At its one k-point, the perfect crystal's highest filled level lies 0.93 eV below the valence-band top, and the hole gains up to 0.09 eV by exchange with itself.", "The study in r²SCAN has these doubts, which the hybrid hasn't tested. Two or more of the vacancy's holes can bond the anions around it in many ways, and the search began from few of those. In our tests on cations' vacancies a wider one lowered some states by over 1 eV, and changed the stable charges of 25 of 38, mostly by adding a positive one low in the gap. So at the charges that hold that many holes the energy may be too high, and a stable charge or a level may be missing or wrong.", "The remaining notes are on the crystal's structure and ground state.", "In r²SCAN, a gap as narrow as this crystal's is often half the real one, or less."]}, "run_times": {"this_property": ["Our DFT code, r²SCAN single point (10 atoms, 72 k-points): 7 s on 4 vCPUs (Intel Xeon Platinum 8488C).", "Our DFT code, HSE06 single point with band energies (10 atoms, 98 k-points, bands at 1 k-point): 38 s on 16 vCPUs (Intel Xeon).", "Our DFT code, r²SCAN single point with band energies (10 atoms, 128 k-points, bands at 4 k-points): 11 s on 4 vCPUs (Intel Xeon Platinum 8259CL).", "Our DFT code, r²SCAN DFPT Γ-point phonons, permittivity and Born charges with their ground state (10 atoms, 128 k-points, 784-point k-mesh for the density and further k-points of its own for the field's response): 45 s on 16 vCPUs (AMD EPYC).", "pydefect, finite-size charge corrections, 26 runs: 2 to 4 s each on 4 vCPUs, summing to 64 s.", "Its runs, timed or not, include those on the perfect crystal, and the semilocal search for the defect's structures."]}}